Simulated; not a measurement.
{"formula": "SnGeS3", "space_group": "P2_1/c", "property": "relaxed structure and ground state", "method": {"name": "RPBE", "program": "dft", "in_general": "The crystal is relaxed with density functional theory in a plane-wave PAW code, using RPBE, a GGA functional, with spin. DFT starts from a learned potential's guess (PET-MAD or PET-OMat) where that lies near the starting structure, and from the starting structure too where the guess goes far. A few collinear magnetic orders are tried wherever a moment survives, and the relaxation keeps the starting symmetry unless such an order lowers it. All this is at 0 K, for perfectly ordered crystals, without zero-point energy, spin–orbit coupling, a Hubbard U or long-range dispersion forces."}, "caution": "Some of these results are doubtful; see the notes after them.", "structure": {"cell": {"a": 9.148, "b": 11.279, "c": 7.02, "beta": 103.19}, "sites": [["Sn", "4e", 0.1086, 0.05, 0.2733], ["Ge", "4e", 0.2467, 0.725, 0.462], ["S", "4e", 0.0399, 0.6631, 0.8952], ["S", "4e", 0.1745, 0.5328, 0.4214], ["S", "4e", 0.5936, 0.2391, 0.7375]], "relaxed_in": "RPBE", "starting_structure": "a measured one from the Crystallography Open Database", "before_relaxation": {"space_group": "P2_1/c", "cell": {"a": 7.27, "b": 10.197, "c": 6.846, "beta": 105.34}, "sites": [["Sn", "4e", 0.1247, 0.0815, 0.2738], ["Ge", "4e", 0.3189, 0.7084, 0.4967], ["S", "4e", 0.0519, 0.6783, 0.9191], ["S", "4e", 0.2241, 0.5054, 0.4132], ["S", "4e", 0.4874, 0.2158, 0.6856]]}}, "values": {"volume_Å3_per_atom": 35.26, "density_g_per_cm3": 2.71, "formation_energy_eV_per_atom": -0.38, "band_gap_eV": 1.94, "least_direct_gap_eV": 1.97, "magnetic_order": "none"}, "measured": ["Measured at an unlisted temperature: a = 7.270 Å, b = 10.197 Å, c = 6.846 Å and β = 105.34° (Sejkora et al., European Journal of Mineralogy, 2001; COD 9005509). The relaxed volume is 44.1% larger. In the measured cell, the relaxed fractional coordinates put the farthest atom 0.80 Å from its measured place. One Sn atom's 5 nearest S in the measured crystal lie at a mean of 2.86 Å, and in the relaxed one the same atoms lie at a mean of 2.99 Å. Either the calculation or the measurement may be at fault, since published coordinates are often much less sure than the cell."], "notes_on_the_results": {"notes": ["Relaxed SnGeS₃: space group P2_1/c, 20 atoms in the primitive cell, 35.26 Å³ per atom, 2.71 g/cm³", "Neighbours: Sn has 4 S (3 at 2.64 to 2.83 and 1 at 3.21 Å) [SnS₄, all to one side, with angles of 80 to 166°; 1 more S at 3.60 Å]. Ge has 4 S (1 at 2.23, 1 at 2.27 and 2 at 2.28 Å) [GeS₄ tetrahedron, angles 101 to 119°]. S1 has 1 Ge at 2.23 Å and 2 Sn at 2.67 and 3.21 Å. S2 has 1 Ge at 2.27 Å and 2 Sn at 2.64 and 2.83 Å. S3 has 2 Ge at 2.28 Å (102° apart). The shortest Ge–Ge distance is 3.56 Å and Sn–Ge 3.84 Å.", "The strongest bonds, judged by their lengths, form layers, and the shortest contact between those is Sn–S at 5.09 Å.", "DFT ends in this structure both from the starting structure and from a learned potential's guess.", "Formation energy: −0.380 eV per atom, from grey Sn (space group Fd-3m), Ge (space group Fd-3m) and orthorhombic S₈ (space group Fddd).", "Magnetism: no moments survive from a start with parallel spins.", "Band gap (RPBE): 1.94 eV, indirect, from the zone-boundary point k = (0.5, 0, 0) to Γ. The least direct gap is 1.97 eV, at a point near k = (0.33, 0, 0). Here k is in the reciprocal axes of the conventional cell."], "on_the_method": {"caveats": ["Its layers, chains or molecules are all but unbound in this functional, so its volume probably depends on where the relaxation stopped."]}}, "run_times": {"this_calculation": ["RPBE single point, 2 runs (20 atoms, 20 k-points, spin-polarised): 18 s each on 4 vCPUs (AMD EPYC).", "RPBE relaxation, 4 runs (20 atoms): from 6 s (20 k-points, 2 steps) to 18 s (20 k-points, 17 steps) on 16 vCPUs (AMD EPYC), summing to 46 s.", "RPBE relaxation, 2 runs (20 atoms, 12 k-points): 8 s (2 steps) and 31 s (13 steps) on 4 vCPUs (AMD EPYC).", "RPBE single point with band energies, 2 runs (20 atoms, 20 k-points): 10 s (bands at 69 k-points) and 14 s (bands at 22 k-points) on 16 vCPUs.", "Together these used 24 vCPU-minutes."]}}